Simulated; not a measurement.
{"title": "A matched pair for the selective deposition of Ru: Ru(tmm)(CO)₃, with pyridine as the inhibitor, on W(110) and on SiO₂", "precursor": "Ru(tmm)(CO)₃ [tricarbonyl(trimethylenemethane)ruthenium]", "inhibitor": "pyridine", "co-reactant": "H₂ [hydrogen]", "series": ["Selective deposition: Ru(tmm)(CO)₃ [tricarbonyl(trimethylenemethane)ruthenium], after pyridine, on two surfaces. The first is each member in turn, and the second is amorphous SiO₂ with 4.1 OH per nm²", "Selective deposition: each precursor, after pyridine, on two surfaces. The first is bare W(110), and the second is amorphous SiO₂ with 4.1 OH per nm²", "Selective deposition: Ru(tmm)(CO)₃ [tricarbonyl(trimethylenemethane)ruthenium], after each inhibitor, on two surfaces. The first is bare W(110), and the second is amorphous SiO₂ with 4.1 OH per nm²"], "method": "Plane-wave PAW DFT, on periodic slabs. Learned potentials quenched any glass and proposed the poses and paths, and r²SCAN+rVV10 refined the lowest, so it gives the structures, bond lengths and charges. The other functionals' energies are single points on those structures, with hybrids only where the slab has a gap. A lower pose or path may exist, and only a few sorts of first reaction were searched. On a layer those were up to three sorts at what is left of the surface, and one attack on the inhibitor.", "known_errors": "Such calculations failed our test of whether they predict a measured selectivity. A kinetic rule, which we fixed beforehand, turned their energies into a call of growth on one surface, on the other, or with no selectivity. It was right for 22 of 50 published cases (44%), where always saying “no selectivity” is right for 25. Of the 25 selective cases it got 6 and had 3 backwards, and it called 9 of the other 25 selective. Where all the functionals agreed it was right for 19 of 38. On 24 further cases it got 11, as does that same guess. This tests the slabs, the energies and that rule together, and says nothing of any one energy's accuracy. The simpler comparisons of rates that are given here weren't tested themselves, and neither they nor the methods' agreement should be read as a forecast of whether or where a film grows. Each surface is one small, ideal patch, which is taken to stay as it is. A rate is that of the most reactive site that was found, however scarce, so a face with few such sites can seem as reactive as one with many. Steps, grain boundaries, dirt, later reactions, the precursor's decomposition in the gas and the growth of nuclei are left out, so a ratio of first steps' rates isn't a film's selectivity. This method's transition states missed our check against measurements: r²SCAN+rVV10 put 18 of 19, mostly of small molecules on silicon and metals, lower against the gas than experiments do, and was off by 0.38 eV on average (76% of their mean size, or 3.7 decades in a rate at 250 °C), and rev-vdW-DF2 by 0.30 eV (59%). A second check judged r²SCAN+rVV10's mean errors by pass marks that we fixed beforehand. Its measurements are mostly of small molecules, and its desorptions mostly of weakly bound ones, near 200 K. The 55 free-energy barriers to desorption from metals were 22% off, mostly too high, which passes, but is no better than guessing one value for all (rev-vdW-DF2 was 30% off, mostly too low, and misses). Without Au and Ag r²SCAN+rVV10's error is 32%, which would miss. The 31 on bare oxides and graphite were 18% off, which passes (rev-vdW-DF2 was 29% off, and misses). The 20 prefactors of desorption were 1.5 decades off, mostly too high, which only just passes, but is no better than guessing one value for all. The 16 free-energy barriers to a first reaction on metals were 26% off, mostly too low, which misses (rev-vdW-DF2 was 26% off, mostly too low, and misses). The 14 free-energy barriers to a layer's decomposition on metals were 51% off, mostly too high, which misses, and is no better than guessing one value for all (rev-vdW-DF2 was 50% off, and misses). The worst was four times too high, in a perfect layer that left its fragments no free site, and 3 more layers gave no value. The 10 chances that a precursor reacts at a collision were 4.2 decades off, too high in 8, which misses, and is no better than guessing one value for all (rev-vdW-DF2 was 4.0 decades off, too high in 8, and misses). About half of those references are our estimates from the dose that saturates a face, whereas the calculation is for its best site. The 12 chances that H₂ or CH₄ reacts at a collision with a metal were 1.6 decades off, too high in 12, which passes (rev-vdW-DF2 was 1.0 decades off, too high in 10, and passes). The 43 full layers' densities were 27% off, which misses. On metals the outcome was right for 42 of 43 molecules that react on heating, and 18 of 27 that leave whole, which misses. Another 5 of its slowest cases hadn't ended. No rate was checked for a precursor of Mo, Ru or Hf, on a native oxide, or for any precursor on a layer. The SiO₂ slab isn't in its lowest form. The values here count from the slab as it was prepared, unless they say otherwise.", "definitions": "Energies are electronic ones, in eV, with no zero-point term. A binding energy, a top and a reaction energy count from the surface and the molecule apart, and are negative where they lie lower. A reaction's top is its highest saddle, or what stands in for one, and its products may lie higher still. Its barrier is that top above the whole molecule's bound state, as it's given. No barrier was searched between that state and the gas or a path's start, so the desorption barrier is taken as the binding's size. A reaction's values are those of the site where its path was followed, and its product may lie lower at another. A table of the fastest reaction's rates takes each method's own fastest at each temperature. But on a layer each reaction's way in from the gas was followed too, and gives the top where it's the harder step. A layer's loss counts from the intact layer, with any co-reactant apart. It's that of one of the better-held molecules, so a weaker one may go sooner, and the last ones later. A method that has no value for it is given r²SCAN+rVV10's in the fates. Those and the uptakes are a freshly dosed layer's, before any co-reactant. A star marks what is bound to the surface, and ·H a molecule or ligand that has taken up a hydrogen.", "rates": {"about": "Rates are by transition-state theory, from each named method's energies on r²SCAN+rVV10's structures, with a value for each temperature. The spread is the range of the methods' logarithms. rev-vdW-DF2 and optB88-vdW are close kin, so their agreement shows little. Gases are ideal, with their translation, rigid rotation, symmetry number and spin. Calculated vibrations are r²SCAN+rVV10's harmonic ones, of the whole molecule and of the surface's light atoms that it engages. A small imaginary one counts as real, and any under 50 cm⁻¹ is raised to that. Estimated vibrations come from a rule of ours, which turns a gas's rigid motions into soft vibrations and is fitted to calculated ones, so their prefactors are only typical ones. On 919 calculated states, most of them outside that fit, it misses the free energy's thermal part by 12% on average (about 13-fold in a rate at 280 °C), and by far more with bulky ligands, so it's shifted to match a like calculated state where there is one. For a bulky precursor that is bonded or reacting on an insulator's layer, that shift instead comes from fits of ours to how tightly its structure is held, made on about 4,000 calculated states. With each face left out in turn, they miss those states' thermal part by 5% on average (about threefold in a rate at 250 °C). They're less sure in the most crowded states, and at a top that is no saddle. On a conductor's layer the same fits are used, and are less sure, since they were made on insulators. They're corrected there by half of their mean miss on the clean face, for that precursor or else for others. Every site is taken to cover 0.2 nm², to match the calculated one, to ignore its neighbours and to trap each molecule that strikes it while it's empty. Desorption follows from that by detailed balance. “At once” marks a constant over kT/h, about 10¹³ s⁻¹, where this theory fails and no spread is given. A reaction's rate is how fast an unreacted site is converted for good, if that were its only reaction. A product can fall back until its by-product leaves, or until a further step uses it up, which is assumed to take a second. Only the time that a site spends unreacted is counted, so a rate can exceed that step's. A layer's group that leaves as a molecule counts as lost only once it's in the gas. An H atom that splits off an arriving molecule on a metal is assumed not to return. The rate includes the wait for a molecule, so it can't exceed the collisions, and methods that all reach that limit may still differ on the barrier. Tunnelling, other conformers and a weakly bound molecule's free gliding are left out, so the spread isn't the whole error. These are single steps on an ideal face, and not rates of growth.", "celsius": [150, 250, 350], "pressures_Pa": {"precursor": 10, "inhibitor": 100, "co-reactant": 100}}, "surfaces": {"W(110)": {"is": "bare W(110)", "work_function_eV": {"r²SCAN+rVV10": 4.99}}, "SiO₂": {"is": "amorphous SiO₂ with 4.1 OH per nm²", "note": "This is one patch of 1.5 nm² of one glass, whose sites differ from each other and from other patches'. It has strained small rings, and hollows about 5 Å deep.", "its_form_here": "These are the values of another form of the surface, 0.02 eV below the prepared one in r²SCAN+rVV10, to which it relaxed once a molecule was taken off.", "slab's_band_edges_from_the_vacuum_eV": {"r²SCAN+rVV10": {"highest_filled": -7.92, "lowest_empty": -1.73}, "HSE06-D3(BJ)": {"highest_filled": -8.86, "lowest_empty": -1.55}}}}, "precursor_on_the_clean_surfaces": {"W(110)": {"cell": "1.13 nm², 64 atoms before the gas, 3×3 k-points and 540 eV", "doubts": ["Some of these results are doubtful; see the notes after them."], "whole_molecule": {"held_by": "12 bonds between its C and the face's W, 3 bonds between its Ru and the face's W, 3 bonds between its O and the face's W and 1 bond between its H and the face's W", "shortest_distances_Å": {"its C to the face's W": 2.08, "its Ru to the face's W": 2.59, "its O to the face's W": 2.01}, "its_most_stretched_bond": "Ru–C, by 74%", "bader_charge_of_the_bound_molecule_e": -3.31, "binding_energy_eV": {"r²SCAN+rVV10": -6.13, "rev-vdW-DF2": -5.33, "optB88-vdW": -4.94, "spread": "1.19 eV (19%)"}, "vibrations": "calculated", "desorption": {"log10_prefactor_per_second_at_250_C": 20.8, "log10_rate_constant_per_second": {"r²SCAN+rVV10": [-54.1, -39.7, -30.1], "rev-vdW-DF2": [-44.6, -32.0, -23.6], "optB88-vdW": [-39.9, -28.3, -20.4], "spread": [14.2, 11.4, 9.7]}}}, "fastest_reaction_by_r²SCAN+rVV10_at_250_C": {"equation": "Ru(tmm)(CO)₃ → C₇H₅O₃Ru* + H*, by C–H scission", "sort": "scission of one of its C–H bonds", "lengths_at_its_top_Å": {"C–H, parting": 1.66}, "bader_charge_of_the_gas's_atoms_at_its_end_e": -3.99, "reaction_energy_eV": {"r²SCAN+rVV10": -6.82, "rev-vdW-DF2": -5.94, "optB88-vdW": -5.52, "spread": "1.30 eV (19%)"}, "vibrations": "calculated", "log10_prefactor_per_second_at_250_C": 13.5}, "other_reactions": [{"equation": "Ru(tmm)(CO)₃ → Ru(tmm)(CO)₂* + CO*", "doubts": ["Some of these results are doubtful; see the notes after them."], "r²SCAN+rVV10": {"reaction_energy_eV": -6.37}, "notes_on_the_results": {"doubts": ["At 250 °C its product mostly falls back.", "Its reaction energy is that of a lower form of the product, to which no way was calculated."]}}, {"equation": "Ru(tmm)(CO)₃ → Ru(CO)₃* + tmm*", "doubts": ["Some of these results are doubtful; see the notes after them."], "r²SCAN+rVV10": {"reaction_energy_eV": -6.42}, "notes_on_the_results": {"doubts": ["One of its bonds parts where no saddle was located, so its saddle is that of another stage.", "Its reaction energy is that of a lower form of the product, to which no way was calculated."]}}], "notes_on_the_results": {"doubts": ["The bound molecule has a bond far longer than in the gas (Ru–C, by 74%), so it's only loosely called whole. Its binding, and the barriers that count from it, are those of a molecule that has already opened or partly come apart."]}}, "SiO₂": {"cell": "1.45 nm², 101 atoms before the gas, 1×1 k-points and 540 eV", "whole_molecule": {"held_by": "1 hydrogen bond between its O and the face's H", "shortest_distances_Å": {"its O to the face's H": 2.04}, "bader_charge_of_the_bound_molecule_e": 0.04, "binding_energy_eV": {"r²SCAN+rVV10": -0.86, "rev-vdW-DF2": -0.73, "optB88-vdW": -1.06, "HSE06-D3(BJ)": -0.93, "ωB97M-V": -0.89, "spread": "0.33 eV (38%)"}, "vibrations": "calculated", "desorption": {"log10_prefactor_per_second_at_250_C": 17.6, "log10_rate_constant_per_second": {"r²SCAN+rVV10": [8.8, 10.5, 11.6], "rev-vdW-DF2": [10.3, 11.7, 12.7], "optB88-vdW": [6.3, 8.5, 9.9], "HSE06-D3(BJ)": [7.9, 9.8, 11.0], "ωB97M-V": [8.4, 10.2, 11.4], "spread": [4.0, 3.2, 2.8]}}}, "fastest_reaction_by_r²SCAN+rVV10_at_250_C": {"equation": "O–H* + Ru(tmm)(CO)₃ → O–Ru(CO)₃(tmm·H)*", "doubts": ["Some of these results are doubtful; see the notes after them."], "sort": "addition of the face's O–H to its tmm ligand and its Ru", "lengths_at_its_top_Å": {"O–H, parting": 1.51, "H–C, forming": 1.3, "Ru–O, forming": 3.41}, "bader_charge_of_the_gas's_atoms_at_its_end_e": 0.73, "reaction_energy_eV": {"r²SCAN+rVV10": -1.23, "rev-vdW-DF2": -1.05, "optB88-vdW": -1.39, "HSE06-D3(BJ)": -1.19, "ωB97M-V": -1.33, "spread": "0.34 eV (28%)"}, "vibrations": "calculated", "log10_prefactor_per_second_at_250_C": 12.0, "notes_on_the_results": {"doubts": ["By r²SCAN+rVV10 at 250 °C its product mostly falls back, so its rate rests on the assumed further step, and would be higher if that is quicker.", "Its reaction energy is that of a lower form of the product, to which no way was calculated."]}}, "other_reactions": [{"equation": "Ru(tmm)(CO)₃ → Ru(tmm)(CO)₂* + CO", "doubts": ["Some of these results are doubtful; see the notes after them."], "r²SCAN+rVV10": {"reaction_energy_with_the_by_product_in_the_gas_eV": 0.93}, "notes_on_the_results": {"doubts": ["Its saddle is very loose, or another motion's."]}}]}}, "inhibitor_on_the_clean_surfaces": {"W(110)": {"cell": "1.13 nm², 64 atoms before the gas, 3×3 k-points and 510 eV", "whole_molecule": {"held_by": "1 bond between its N and the face's W and 9 bonds between its C and the face's W", "shortest_distances_Å": {"its N to the face's W": 2.08, "its C to the face's W": 2.19}, "its_most_stretched_bond": "N–C, by 6%", "bader_charge_of_the_bound_molecule_e": -1.25, "binding_energy_eV": {"r²SCAN+rVV10": -3.34, "rev-vdW-DF2": -2.88, "optB88-vdW": -2.62, "spread": "0.72 eV (22%)"}, "vibrations": "calculated", "desorption": {"log10_prefactor_per_second_at_250_C": 18.5, "log10_rate_constant_per_second": {"r²SCAN+rVV10": [-21.6, -13.9, -8.7], "rev-vdW-DF2": [-16.1, -9.5, -5.0], "optB88-vdW": [-12.9, -6.9, -2.9], "spread": [8.7, 7.0, 5.8]}}}, "fastest_reaction_by_r²SCAN+rVV10_at_250_C": {"equation": "pyridine → C₅H₄N* + H*, by C–H scission", "doubts": ["Some of these results are doubtful; see the notes after them."], "sort": "scission of one of its C–H bonds", "lengths_at_its_top_Å": {"C–H, parting": 1.65}, "bader_charge_of_the_gas's_atoms_at_its_end_e": -1.91, "reaction_energy_eV": {"r²SCAN+rVV10": -3.61, "rev-vdW-DF2": -3.11, "optB88-vdW": -2.83, "spread": "0.78 eV (22%)"}, "vibrations": "calculated", "log10_prefactor_per_second_at_250_C": 13.5, "notes_on_the_results": {"doubts": ["By r²SCAN+rVV10 at 250 °C its H could return within a second, so its rate holds only if that H is carried off."]}}}, "SiO₂": {"cell": "1.45 nm², 101 atoms before the gas, 1×1 k-points and 540 eV", "whole_molecule": {"held_by": "1 hydrogen bond between its N and the face's H", "shortest_distances_Å": {"its N to the face's H": 1.55}, "bader_charge_of_the_bound_molecule_e": 0.1, "binding_energy_eV": {"r²SCAN+rVV10": -1.17, "rev-vdW-DF2": -1.15, "optB88-vdW": -1.32, "HSE06-D3(BJ)": -1.28, "ωB97M-V": -1.12, "spread": "0.20 eV (17%)"}, "vibrations": "calculated", "desorption": {"log10_prefactor_per_second_at_250_C": 16.7, "log10_rate_constant_per_second": {"r²SCAN+rVV10": [3.8, 6.3, 7.9], "rev-vdW-DF2": [4.1, 6.5, 8.1], "optB88-vdW": [2.1, 4.9, 6.8], "HSE06-D3(BJ)": [2.5, 5.3, 7.1], "ωB97M-V": [4.4, 6.7, 8.3], "spread": [2.3, 1.8, 1.5]}}}, "reactions": "None was found, of the sorts that are searched."}}, "inhibitor_layers": {"W(110)": {"form": "a layer of C₅H₄N from pyridine, held by N–W and C–W bonds (pyridine → C₅H₄N* + ½ H₂)", "molecules_in_the_cell": 7, "molecules_per_nm2": 4.7, "height_Å": 5.1, "bonds_to_the_face": {"N–W": {"for_each_molecule": 1.6, "mean_Å": 2.21}, "C–W": {"for_each_molecule": 2.1, "mean_Å": 2.31}}, "share_of_the_face_hidden_from_above": 0.95, "widest_opening_from_above_Å": 1.1, "widest_opening_with_one_missing_Å": 2.1, "energy_of_adding_the_first_eV": {"r²SCAN+rVV10": -2.52, "rev-vdW-DF2": -2.24, "optB88-vdW": -2.05, "spread": "0.47 eV (19%)"}, "loss_by_H₂": {"equation": "C₅H₄N* + H₂ → pyridine + H*", "doubts": ["Some of these results are doubtful; see the notes after them."], "reaction_energy_with_the_by_product_in_the_gas_eV": {"r²SCAN+rVV10": 0.58, "rev-vdW-DF2": 0.52, "optB88-vdW": 0.58, "spread": "0.06 eV (10%)"}, "vibrations": "calculated", "notes_on_the_results": {"doubts": ["Its path passes through a minimum at -1.35 eV in r²SCAN+rVV10, and its rate includes the wait there, with another state's vibrations standing in for that minimum's.", "Its saddle is very loose, or another motion's.", "The layer is crowded, in that its weakest molecule gains 1.6 eV less than a lone one in r²SCAN+rVV10. Any one molecule's loss can relieve that, so a fast loss may only thin the layer."]}}}, "SiO₂": {"form": "a layer of whole pyridine molecules (pyridine → pyridine*)", "doubts": ["Some of these results are doubtful; see the notes after them."], "molecules_in_the_cell": 3, "molecules_per_nm2": 2.1, "height_Å": 2.8, "hydrogen_bonds": {"the face's O–H to its N": {"for_each_molecule": 1.0, "mean_Å": 1.63}}, "share_of_the_face_hidden_from_above": 0.55, "widest_opening_from_above_Å": 5.6, "widest_opening_with_one_missing_Å": 5.7, "face's_protons_left_in_the_cell": {"O–H": 6}, "energy_of_adding_the_first_eV": {"r²SCAN+rVV10": -1.17, "rev-vdW-DF2": -1.15, "optB88-vdW": -1.32, "HSE06-D3(BJ)": -1.28, "ωB97M-V": -1.12, "spread": "0.20 eV (17%)"}, "notes_on_the_results": {"doubts": ["By r²SCAN+rVV10 this form wouldn't be taken up in 100 s at 100 Pa and then stay for a second, between 100 and 300 °C, so the layer may not form.", "The layer that we call full hides 55% of the face, not counting the face's own groups, and has an opening 5.6 Å wide. One more molecule can be added, and only our criterion on its energy stops the layer there."]}}}, "precursor_on_a_full_layer": {"W(110)": {"cell": "1.48 nm², with 154 atoms in the slab and its layer, 2×2 k-points and a cutoff of 540 eV", "not_searched": ["The clean face's reaction Ru(tmm)(CO)₃ → Ru(CO)₃* + tmm* wasn't searched here."], "whole_molecule": {"held_by": "no bond or hydrogen bond, going by distances", "shortest_distances_Å": {"its H to an inhibitor's H": 2.07}, "height_of_its_Ru_above_the_undisturbed_layer's_highest_heavy_atom_Å": 3.3, "bader_charge_of_the_bound_molecule_e": -0.02, "binding_energy_eV": {"r²SCAN+rVV10": -0.49, "rev-vdW-DF2": -0.4, "optB88-vdW": -0.59, "spread": "0.19 eV (39%)"}, "vibrations": "estimated", "desorption": {"log10_rate_constant_per_second": {"r²SCAN+rVV10": ["at once", "at once", "at once"], "rev-vdW-DF2": ["at once", "at once", "at once"], "optB88-vdW": [11.8, 12.9, "at once"]}}}, "fastest_reaction_by_r²SCAN+rVV10_at_250_C": {"equation": "Ru(tmm)(CO)₃ → Ru(tmm)(CO)₂* + CO*", "doubts": ["Its way in between the inhibitors wasn't followed all the way from the gas, and may have a higher point.", "Some of these results are doubtful; see the notes after them."], "sort": "scission of its Ru–CO bond", "lengths_at_its_top_Å": {"Ru–C, parting": 2.91}, "reaction_energy_eV": {"r²SCAN+rVV10": -0.06, "rev-vdW-DF2": 0.26, "optB88-vdW": 0.14, "spread": "0.32 eV"}, "vibrations": "estimated", "log10_prefactor_per_second_at_250_C": 12.6, "notes_on_the_results": {"doubts": ["Its saddle wasn't followed down to the reactants and the products.", "The search moved inhibitors by up to 2.6 Å across the face, and the energies include that. No barrier to those moves was calculated, so the layer may block more than this shows."]}}}, "SiO₂": "It wasn't calculated, since this layer isn't shown to stay at any of these temperatures, by any of the methods."}, "precursor_on_a_layer_with_one_molecule_missing": {"W(110)": {"cell": "1.48 nm², with 144 atoms in the slab and its layer, 2×2 k-points and a cutoff of 540 eV", "doubts": ["Some of these results are doubtful; see the notes after them."], "not_searched": ["The clean face's reaction Ru(tmm)(CO)₃ → Ru(CO)₃* + tmm* wasn't searched here."], "whole_molecule": {"held_by": "no bond or hydrogen bond, going by distances", "shortest_distances_Å": {"its O to an inhibitor's H": 2.6}, "height_of_its_Ru_above_the_undisturbed_layer's_highest_heavy_atom_Å": 2.3, "bader_charge_of_the_bound_molecule_e": -0.04, "binding_energy_eV": {"r²SCAN+rVV10": -0.57, "rev-vdW-DF2": -0.44, "optB88-vdW": -0.66, "spread": "0.22 eV (39%)"}, "vibrations": "estimated", "desorption": {"log10_rate_constant_per_second": {"r²SCAN+rVV10": [12.1, "at once", "at once"], "rev-vdW-DF2": ["at once", "at once", "at once"], "optB88-vdW": [11.1, 12.3, "at once"]}}}, "notes_on_the_results": {"doubts": ["The search took the layer to a lower form. Relaxed alone in r²SCAN+rVV10, it lies 0.28 eV lower for the bound precursor, and that energy counts from it. No barrier to the layer's change was calculated."]}}, "SiO₂": "It wasn't calculated, since this layer isn't shown to stay at any of these temperatures, by any of the methods."}, "comparison": {"about": "These are calculated steps on ideal slabs, and no forecast of whether or where a film grows, even where the methods agree. A rule that we built on such steps called 22 of 50 published cases of selective deposition rightly (44%), where always saying “no selectivity” gets 25. What follows comes from the same states as the rates above. The precursor's uptake is how often an empty site gains it for at least a second. Where the bound molecule stays that long, every collision is assumed to count, less any that a calculated saddle before that state turns back. Otherwise it's the collisions times the chance of its likeliest reaction that leaves its central atom there. It has a range where a product can fall back or carry that atom off, or where the whole molecule, if it ignored its neighbours, would fill most sites but leaves within a second, as the further step that uses that state up takes a second or no time. Where r²SCAN+rVV10 has a by-product leave within that second, its calculated exit is the further step, and gives no range. By our own criterion the inhibitor stays where a lone molecule takes the layer's form within 100 s at 100 Pa, and then can't return to the gas within a second. A form that loses an H to a metal, or an acidic one to a bare metallic nitride's N or a metal's adsorbed O (whose hop to the metal is assumed), stays instead unless it's over 0.2 eV uphill in free energy, with that H adsorbed or gone as H₂ at 0.1 Pa, and always where we lack the H's energy. The layer is then taken to be complete, unless heat removes one of its molecules, or takes one over the top of a scission on a metal (other than a β hydrogen's), within a second, which may only thin it, and the precursor then has no rate. Nor has it where a form that wouldn't last crosses such a top, or loses one of two fragments other than H, sooner than it returns to the gas. Otherwise, where no form stays the surface is taken to be clean, though a few molecules may still break there, and where only another form does, whose layer wasn't calculated, the precursor has no rate. A layer is full by our own cut-off on what a further molecule gains, and a missing molecule's site is as it was before the inhibitor came. Further bonds, cross-links and reactions of a molecule's leftover ligands are left out, and only a few sorts of loss were searched. A form that has given off a by-product is assumed not to return, though on a hydroxylated oxide it might, by taking a neighbouring OH's proton.", "the_inhibitor's_fate": {"W(110)": {"note": "These leave out its decomposition, which has no calculated rate.", "r²SCAN+rVV10": ["stays unless it decomposes", "stays unless it decomposes", "stays unless it decomposes"], "rev-vdW-DF2": ["stays unless it decomposes", "stays unless it decomposes", "stays unless it decomposes"], "optB88-vdW": ["stays unless it decomposes", "stays unless it decomposes", "stays unless it decomposes"]}, "SiO₂": {"r²SCAN+rVV10": ["doesn't stay", "doesn't stay", "doesn't stay"], "rev-vdW-DF2": ["doesn't stay", "doesn't stay", "doesn't stay"], "optB88-vdW": ["doesn't stay", "doesn't stay", "doesn't stay"], "HSE06-D3(BJ)": ["doesn't stay", "doesn't stay", "doesn't stay"], "ωB97M-V": ["doesn't stay", "doesn't stay", "doesn't stay"]}}, "log10_of_the_precursor's_uptake_on_W(110)_over_that_on_SiO₂": {"without the inhibitor": {"r²SCAN+rVV10": [7.6, 8.0, "7.0 to 9.6"], "rev-vdW-DF2": [8.5, "7.9 to 9.6", "7.5 to 11.0"], "optB88-vdW": [4.5, "4.7 to 6.4", "4.8 to 8.3"], "spread": [4.0, 3.3, 2.7]}}, "at_250_C": {"the inhibitor": "By r²SCAN+rVV10, on W(110) the inhibitor stays unless it decomposes, and on SiO₂ it doesn't stay. On W(110) H₂ removes a better-held molecule of the layer in very roughly 10^1 s (C₅H₄N* + H₂ → pyridine + H*, +0.6 eV), which may only thin it, as it's crowded. What that leaves can differ from the calculated gap. On W(110) no rate is given for the layer's loss by heat.", "without the inhibitor": "By r²SCAN+rVV10, on W(110) the precursor binds by 6.1 eV and stays, and is assumed to be taken up at every collision, which is an upper limit, as any barrier on its way in is left out. On W(110) its bound state already has a bond far longer than in the gas, and so is partly reacted. On SiO₂ the precursor is taken up by reacting (O–H* + Ru(tmm)(CO)₃ → O–Ru(CO)₃(tmm·H)*), at about 10^-4 s⁻¹. Its calculated uptake is at least tenfold faster on W(110) by all 3 methods."}}, "run_times": {"about": "Measured hours of all the calculations that this pair draws on, most of which other records share. A card is a GPU.", "programs": ["dft", "dft", "PET-MAD-S 1.6.0", "dft-python", "simple-dftd3 1.7"], "r²SCAN+rVV10": {"core_hours": 1297.27, "card_hours": 0.87}, "rev-vdW-DF2": {"core_hours": 169.19}, "optB88-vdW": {"core_hours": 171.82}, "HSE06-D3(BJ)": {"core_hours": 1.37, "card_hours": 0.08}, "ωB97M-V": {"core_hours": 4.9, "card_hours": 0.18}, "searches, and other runs": {"core_hours": 442.93, "card_hours": 0.23}}}